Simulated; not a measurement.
{"material": "amorphous Sn₅₀Zn₃₄Al₁₆ oxide", "family": "amorphous oxide semiconductors", "design": {"base": "Sn", "second": "Al", "second_percent": 16, "third": "Zn", "third_percent": 34, "fourth": null, "fourth_percent": 0}, "nominal_atomic_percent": {"Al": 6.2, "O": 61.24, "Sn": 19.38, "Zn": 13.18}, "method": "One cell of this glass, which learned potentials quenched from the melt and DFT then relaxed. One cell's values scatter about the glass's. Springs kept the hot anions from pairing. So fast a quench leaves more disorder than a real glass has, and the composition may really crystallise or unmix. VASP then calculated the cells in r²SCAN+rVV10 at one k-point, without spin. A cell counts as relaxed if no force is over 0.15 eV/Å. A learned potential proposes how the ions follow a strain or a field, and directions in which it slides are pinned. That can leave one cell's modulus a fifth too high. The moduli are Voigt's averages, an upper bound. Neighbours are counted within 1.32 times the cation's usual distance to its three nearest anions, and their means are over the cations. The mean bond length averages each kind of bond's median. The formation energy is from the elements' crystals and molecules, whose runs had their own cutoff and k-meshes, with no correction. The electrons' responses are plain r²SCAN's. ε∞ is from our DFT code, by perturbation theory on a 3×3×3 mesh, with the cells as VASP had relaxed them. The ions' part of κ is VASP's, with Born charges from a finite field at one k-point. The spectrum is VASP's, of independent electrons on a 3×3×3 mesh, with the empty bands raised by HSE06's shift. Tauc's line is fitted where α is 30,000 to 200,000 per cm, and no gap is given where it ends well below the cells' lowest transitions. The index is at 633 nm, from our DFT code's ε∞, with that spectrum's dispersion.", "check_against_measurements": {"summary": "Against measurements on dense films and bulk glasses of oxides and oxynitrides, this method's mean error, and its root-mean-square error in a change, were: density 1% low and 5% (45 cases); Young's modulus 18% low and 21% (29 cases); index 1% high and 3% (34 cases); dielectric constant κ 3% low and 37% (76 cases); Tauc gap 13% low and 23% (31 cases, and 1 with no value). Over amorphous materials of all sorts, they were 1% high and 2% for 50 bond lengths, and 1% high and 13% for 53 coordination numbers. No formation energy or thermal conductivity was compared. Those cases had ε∞ from VASP's finite field at one k-point, so the index and κ with our DFT code's ε∞ haven't been compared with measurements.", "properties": {"density": {"bar": "met", "least_change_taken_as_resolved": "12%"}, "Young's modulus": {"bar": "missed, with an error in a change of 21% (23% among films), against a bar of 11% and 64% for predicting no change", "least_change_taken_as_resolved": "26%"}, "refractive index": {"bar": "missed, with an error in a change of 4.1% among films, against a bar of 3.5% and 19% for predicting no change", "least_change_taken_as_resolved": "7%"}, "dielectric constant κ": {"bar": "missed, with an error in a change of 37% (45% among films), against a bar of 15% and 90% for predicting no change", "least_change_taken_as_resolved": "57%"}, "mean bond length": {"bar": "missed, with an error in a change of 2.7% among films, against a bar of 2% and 22% for predicting no change", "least_change_taken_as_resolved": "4%"}, "mean coordination number": {"bar": "missed, with an error in a change of 13% (15% among films), against a bar of 10% and 69% for predicting no change", "least_change_taken_as_resolved": "17%"}}}, "atoms_in_the_cell": {"Al": 6, "O": 60, "Sn": 19, "Zn": 13}, "density_g_per_cm3": 5.877, "youngs_modulus_gpa": 129.714, "mean_coordination": 5.263, "mean_bond_length_angstrom": 2.015, "formation_energy_ev_per_atom": -1.921, "static_dielectric_constant": 13.79, "refractive_index": 2.038, "bulk_modulus_gpa": 126.311, "shear_modulus_gpa": 48.807, "electronic_dielectric_constant": 3.982, "hse06_gap_between_levels_at_gamma_ev": 2.508, "failures": [], "structure_from_the_learned_potential": {"cubic_cell_side_angstrom": 10.626, "positions_angstrom": {"Al": [[4.452, 8.612, 10.404], [3.703, 5.167, 4.06], [6.14, 2.972, 4.299], [8.44, 0.716, 0.515], [3.668, 10.276, 2.611], [0.077, 6.58, 4.991]], "O": [[4.949, 6.566, 4.551], [3.809, 0.932, 6.199], [7.418, 7.865, 9.245], [3.694, 3.628, 8.021], [8.138, 10.166, 1.787], [0.058, 8.141, 3.747], [9.292, 5.95, 8.573], [7.873, 4.811, 2.223], [8.421, 9.764, 4.38], [9.388, 3.267, 5.676], [6.302, 9.64, 6.412], [0.171, 8.558, 8.844], [1.686, 10.255, 1.567], [9.253, 2.811, 9.076], [9.274, 7.439, 1.125], [5.222, 5.729, 8.261], [6.196, 1.953, 5.732], [8.676, 9.189, 7.278], [7.149, 4.479, 4.635], [7.1, 1.845, 0.259], [4.877, 5.459, 2.382], [6.646, 6.967, 6.649], [0.349, 5.28, 6.368], [3.819, 8.429, 6.782], [2.956, 9.443, 4.169], [1.052, 7.727, 6.086], [2.612, 6.148, 8.3], [0.831, 3.832, 8.541], [2.418, 5.468, 0.636], [2.736, 3.924, 2.988], [4.117, 0.699, 1.058], [5.651, 9.727, 9.873], [3.042, 5.569, 5.714], [7.811, 2.14, 3.691], [7.532, 4.14, 7.583], [1.24, 10.312, 6.813], [5.591, 2.743, 2.567], [9.136, 6.948, 5.723], [5.25, 10.376, 3.652], [3.58, 1.122, 9.057], [0.853, 0.929, 9.262], [2.884, 1.337, 3.169], [8.702, 10.339, 9.648], [1.877, 2.32, 0.776], [1.788, 2.666, 6.151], [4.613, 3.6, 0.136], [9.537, 1.135, 6.918], [0.339, 0.446, 4.169], [10.304, 5.466, 3.61], [9.982, 1.478, 0.949], [6.488, 1.197, 8.32], [0.17, 3.031, 3.134], [7.266, 4.882, 10.234], [2.89, 9.018, 9.69], [4.546, 6.853, 10.517], [7.406, 7.623, 3.577], [4.054, 8.74, 1.586], [4.553, 3.719, 4.749], [10.453, 4.456, 0.743], [2.337, 6.357, 3.209]], "Sn": [[3.807, 5.077, 9.601], [0.849, 1.276, 2.406], [4.61, 6.605, 6.551], [4.518, 9.881, 5.492], [7.741, 8.349, 5.627], [10.223, 10.374, 8.105], [3.781, 2.67, 1.756], [1.102, 4.85, 2.255], [7.212, 5.985, 8.483], [1.129, 9.394, 4.975], [8.992, 8.604, 2.731], [0.237, 2.807, 10.199], [7.014, 9.763, 8.425], [6.528, 5.896, 3.423], [8.961, 3.81, 3.759], [2.089, 4.494, 7.09], [9.599, 4.186, 7.528], [3.544, 6.799, 1.675], [2.435, 0.234, 10.403]], "Zn": [[7.128, 0.335, 3.392], [9.198, 8.236, 10.028], [2.368, 1.246, 7.533], [0.131, 1.842, 5.546], [3.23, 2.303, 4.848], [7.352, 2.889, 9.15], [6.555, 3.652, 1.068], [2.151, 8.108, 8.061], [7.919, 1.739, 6.258], [8.821, 5.551, 0.614], [5.349, 1.083, 10.071], [5.017, 2.221, 7.275], [10.091, 7.322, 7.447]]}}, "structure_relaxed_by_dft": {"cubic_cell_side_angstrom": 10.61, "positions_angstrom": {"Al": [[4.464, 8.599, 10.399], [3.694, 5.166, 4.049], [6.133, 2.966, 4.293], [8.417, 0.71, 0.512], [3.677, 10.257, 2.616], [0.079, 6.568, 4.975]], "O": [[4.941, 6.574, 4.54], [3.788, 0.926, 6.191], [7.414, 7.851, 9.237], [3.699, 3.626, 8.003], [8.116, 10.142, 1.778], [0.061, 8.12, 3.741], [9.282, 5.938, 8.567], [7.861, 4.812, 2.215], [8.425, 9.745, 4.375], [9.37, 3.257, 5.669], [6.297, 9.611, 6.413], [0.196, 8.546, 8.842], [1.664, 10.228, 1.555], [9.233, 2.816, 9.056], [9.29, 7.421, 1.125], [5.207, 5.743, 8.258], [6.176, 1.929, 5.709], [8.687, 9.158, 7.265], [7.138, 4.478, 4.631], [7.084, 1.847, 0.262], [4.848, 5.461, 2.382], [6.639, 6.957, 6.639], [0.345, 5.275, 6.358], [3.815, 8.414, 6.781], [2.957, 9.427, 4.163], [1.052, 7.708, 6.078], [2.594, 6.135, 8.299], [0.841, 3.831, 8.539], [2.394, 5.463, 0.631], [2.725, 3.92, 2.992], [4.108, 0.696, 1.063], [5.649, 9.717, 9.854], [3.038, 5.559, 5.706], [7.802, 2.146, 3.676], [7.511, 4.145, 7.557], [1.236, 10.298, 6.799], [5.58, 2.737, 2.567], [9.121, 6.915, 5.712], [5.252, 10.353, 3.652], [3.574, 1.133, 9.05], [0.852, 0.928, 9.247], [2.871, 1.327, 3.165], [8.694, 10.327, 9.633], [1.87, 2.33, 0.781], [1.779, 2.668, 6.14], [4.598, 3.598, 0.141], [9.519, 1.128, 6.917], [0.334, 0.436, 4.157], [10.288, 5.46, 3.599], [9.958, 1.474, 0.944], [6.495, 1.194, 8.292], [0.166, 3.028, 3.12], [7.24, 4.876, 10.212], [2.899, 9.004, 9.688], [4.543, 6.839, 10.515], [7.406, 7.605, 3.556], [4.05, 8.733, 1.591], [4.553, 3.726, 4.739], [10.434, 4.448, 0.731], [2.322, 6.353, 3.211]], "Sn": [[3.8, 5.073, 9.588], [0.839, 1.267, 2.399], [4.605, 6.594, 6.536], [4.519, 9.866, 5.491], [7.741, 8.329, 5.618], [10.215, 10.35, 8.095], [3.771, 2.664, 1.758], [1.093, 4.836, 2.245], [7.201, 5.982, 8.466], [1.133, 9.374, 4.966], [8.987, 8.592, 2.72], [0.234, 2.802, 10.177], [7.017, 9.747, 8.411], [6.511, 5.886, 3.413], [8.952, 3.809, 3.758], [2.083, 4.488, 7.081], [9.584, 4.181, 7.513], [3.514, 6.8, 1.671], [2.432, 0.232, 10.389]], "Zn": [[7.125, 0.34, 3.395], [9.209, 8.21, 10.011], [2.352, 1.255, 7.527], [0.128, 1.824, 5.539], [3.223, 2.307, 4.841], [7.329, 2.894, 9.13], [6.545, 3.65, 1.07], [2.149, 8.099, 8.056], [7.9, 1.738, 6.265], [8.808, 5.546, 0.594], [5.339, 1.092, 10.051], [5.003, 2.224, 7.257], [10.096, 7.303, 7.441]]}}, "run_times": ["melt and quench on the learned potential PET-MAD-S 1.6, 6 runs (98 atoms): 2,135 to 5,301 s each on 16 vCPUs (AMD EPYC, Intel Xeon).", "r²SCAN response to a field in our DFT code, 4 runs (98 atoms): 25 to 30 s each on one H100."]}